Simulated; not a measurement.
{"formula": "Hf4IrCu", "space_group": "Cmmm", "property": "electric field gradients and quadrupole couplings", "method": {"name": "r²SCAN", "program": "dft", "known_error": "These runs use's own PAW data, which differ from the ground state's."}, "notes": ["The gradients are for atoms at rest. Vzz is the tensor's principal value of largest size. A coupling is the size of eQVzz/h, for the isotope's tabulated quadrupole moment Q (Stone, IAEA, INDC(NDS)-0833, 2021). A site's number counts its element's sites in the structure's order.", "Spin–orbit coupling is left out, which can move the gradients at and beside Hf and Ir. In our tests it moved some heavy elements' by next to nothing, and Bi's in Bi₂Se₃ by over half."], "caution": "Some of these results are doubtful; see the notes after them.", "structure": {"cell": {"a": 4.573, "b": 10.674, "c": 4.567}, "sites": [["Hf", "4i", 0, 0.3456, 0], ["Hf", "4j", 0, 0.1552, 0.5], ["Ir", "2a", 0, 0, 0], ["Cu", "2c", 0.5, 0, 0.5]], "relaxed_in": "r²SCAN", "starting_structure": "a calculated one from the Alexandria database"}, "values": {"sites": {"Hf1": {"Vzz_1e21_V_per_m2": -9.15, "asymmetry": 0.8, "isotope": "177Hf", "quadrupole_coupling_size_MHz": 746, "highest_NQR_line_MHz": 149}, "Hf2": {"Vzz_1e21_V_per_m2": -7.33, "asymmetry": 0.29, "isotope": "177Hf", "quadrupole_coupling_size_MHz": 598, "highest_NQR_line_MHz": 127}, "Ir": {"Vzz_1e21_V_per_m2": -8.06, "asymmetry": 0.73, "Vzz_axis": "along b", "isotope": "191Ir", "quadrupole_coupling_size_MHz": 159, "highest_NQR_line_MHz": 86.3}, "Cu": {"Vzz_1e21_V_per_m2": -4.36, "asymmetry": 0.07, "isotope": "63Cu", "quadrupole_coupling_size_MHz": 23.2, "highest_NQR_line_MHz": 11.6}}}, "ground_state": {"method": "r²SCAN", "program": "dft", "energy_above_hull_meV_per_atom": 28, "magnetic_order": "none"}, "notes_on_the_results": {"notes": ["By Löwdin's projections in the DFT code, Ir's d orbitals hold 8.01 electrons, and dxy + dx²−y² − (dxz + dyz)/2 − dz² is +0.12, with z along the axis of Vzz. These counts move charge from anions to cations, so they compare only between sites with like neighbours, and to about 0.03 electron. A positive imbalance makes Vzz more positive, but uneven p orbitals, which aren't counted, often outweigh it.", "The gradient at Ir is less sure than the known error says.", "At Hf1, Hf2 and Cu, a coarser mesh of k-points may change the gradient by up to a quarter, or by 0.04 × 10²¹ V/m² where it is small.", "Where the asymmetry is near 1, Vzz's sign and axis say little."]}, "run_times": {"this_property": ["r²SCAN single point with electric field gradients (6 atoms, 3,456 k-points): 2.5 min on 4 vCPUs (Intel Xeon).", "r²SCAN single point with electric field gradients on a coarser k-mesh as a check (6 atoms, 1,600 k-points): 98 s on 4 vCPUs (Intel Xeon).", "r²SCAN single point (6 atoms, 864 k-points): 34 s on 4 vCPUs (AMD EPYC).", "Together these used 19 vCPU-minutes."]}}